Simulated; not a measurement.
{"formula": "La2SiO5", "space_group": "P2_1/c", "property": "elastic stiffness", "method": {"name": "r²SCAN, from the stresses under strains of about 1% with the atoms relaxed, at 0 K", "program": "dft", "known_error": "In our tests of r²SCAN on semiconductors and insulators without moments, the bulk modulus was typically 6% from the measured one (167 crystals), and the shear modulus 4%, mostly too high (57)."}, "notes": ["The constants are the independent ones, in Voigt's notation, with x along a and y in the plane of a and b.", "The first three moduli are a polycrystal's, as Hill's means of Reuss's and Voigt's bounds, and they give the sound speeds and the Debye temperature. The hydrostatic bulk modulus is a single crystal's, in the limit of zero pressure. The minimum conductivity is Cahill's estimate of what vibrations alone would carry in the same solid fully disordered, at high temperature, and isn't the crystal's.", "An elastically stable crystal can still have unstable vibrations.", "The remaining notes are on the crystal's structure and ground state.", "A crystal with this formula and space group has been made, but this one began from another, predicted structure, and needn't have the same arrangement of atoms.", "The gap in r²SCAN is typically 20 to 30% too narrow, by our tests."], "values": {"bulk_modulus_GPa": 95.4, "shear_modulus_GPa": 52.5, "young_modulus_GPa": 133, "poisson_ratio": 0.27, "elastically_stable": true, "elastic_constants_GPa": {"C11": 167, "C12": 66.8, "C13": 68.9, "C22": 161, "C23": 62.6, "C33": 141, "C44": 52.8, "C55": 67.5, "C66": 57.0, "C15": 1.1, "C25": 13.9, "C35": 8.0, "C46": 6.8}, "density_g_per_cm3": 5.43, "hydrostatic_bulk_modulus_GPa": 94.7, "bulk_modulus_bounds_GPa": [94.7, 96.2], "shear_modulus_bounds_GPa": [51.4, 53.5], "universal_anisotropy_index": 0.22, "bulk_over_shear_modulus": 1.82, "young_moduli_along_x_y_z_GPa": [123, 122, 103], "linear_compressibilities_along_x_y_z_per_TPa": [2.86, 3.5, 4.21], "longitudinal_sound_speed_km_per_s": 5.52, "transverse_sound_speed_km_per_s": 3.11, "mean_sound_speed_km_per_s": 3.46, "debye_temperature_K": 420, "minimum_lattice_thermal_conductivity_W_per_m_K": 1.1}, "structure": {"cell": {"a": 4.28, "b": 10.501, "c": 10.494, "beta": 90.72}, "sites": [["La", "4e", 0.2398, 0.0626, 0.139], ["La", "4e", 0.2447, 0.7081, 0.0787], ["Si", "4e", 0.3325, 0.1359, 0.7004], ["O", "4e", 0.2322, 0.2476, 0.2987], ["O", "4e", 0.2336, 0.5137, 0.2216], ["O", "4e", 0.2471, 0.5973, 0.4821], ["O", "4e", 0.2617, 0.1863, 0.5557], ["O", "4e", 0.2928, 0.6339, 0.7675]], "relaxed_in": "r²SCAN", "starting_structure": "a calculated one from the Alexandria database"}, "ground_state": {"method": "r²SCAN", "program": "dft", "energy_above_hull_meV_per_atom": 66, "magnetic_order": "none"}, "notes_on_the_results": {"notes": ["The remaining notes are on the crystal's structure and ground state.", "The crystal lies 66 meV per atom above another structure of this formula, one from the Materials Project in space group P2_1/c too but with its atoms arranged differently."]}, "run_times": {"this_property": ["r²SCAN relaxation in a fixed cell for the elastic constants, 9 runs (32 atoms, 40 k-points): from 22 s (3 steps) to 54 s (5 steps) on 16 vCPUs (AMD EPYC), summing to 5.7 min."]}}